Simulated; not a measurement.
{"formula": "Y6SnAs2Te3", "space_group": "C2/m", "property": "electric field gradients and quadrupole couplings", "method": {"name": "r²SCAN+rVV10", "program": "dft", "known_error": "In our tests on 74 crystals, 83 quadrupole couplings of various elements lay typically 10% from the measured ones, and within 25% four times in five, though small ones can be far off."}, "notes": ["The gradients are for atoms at rest. Vzz is the tensor's principal value of largest size. A coupling is the size of eQVzz/h, for the isotope's tabulated quadrupole moment Q (Stone, IAEA, INDC(NDS)-0833, 2021). A site's number counts its element's sites in the structure's order.", "Spin–orbit coupling is left out, which can move the gradients at and beside Sn and Te. In our tests it moved some heavy elements' by next to nothing, and Bi's in Bi₂Se₃ by over half."], "caution": "Some of these results are doubtful; see the notes after them.", "values": {"sites": {"Y1": {"Vzz_1e21_V_per_m2": -2.76, "asymmetry": 0.11}, "Y2": {"Vzz_1e21_V_per_m2": 0.37, "asymmetry": 0.28}, "Y3": {"Vzz_1e21_V_per_m2": 2.63, "asymmetry": 0.27}, "Sn": {"Vzz_1e21_V_per_m2": 1.32, "asymmetry": 0.11}, "As": {"Vzz_1e21_V_per_m2": -1.15, "asymmetry": 0.65, "Vzz_axis": "at 23° to its shortest bond (to Y)", "isotope": "75As", "quadrupole_coupling_size_MHz": 8.62, "highest_NQR_line_MHz": 4.61}, "Te1": {"Vzz_1e21_V_per_m2": 3.47, "asymmetry": 0.85}, "Te2": {"Vzz_1e21_V_per_m2": 1.96, "asymmetry": 0.56}}}, "structure": {"cell": {"a": 18.711, "b": 4.25, "c": 8.617, "beta": 104.13}, "sites": [["Y", "4i", 0.1649, 0, 0.1052], ["Y", "4i", 0.1741, 0, 0.5675], ["Y", "4i", 0.4919, 0, 0.7539], ["Sn", "2a", 0, 0, 0], ["As", "4i", 0.3319, 0, 0.6635], ["Te", "2c", 0, 0, 0.5], ["Te", "4i", 0.3343, 0, 0.1675]], "relaxed_in": "r²SCAN+rVV10", "starting_structure": "a calculated one from the Alexandria database"}, "ground_state": {"method": "r²SCAN+rVV10", "program": "dft", "energy_above_hull_meV_per_atom": 16, "magnetic_order": "none"}, "notes_on_the_results": {"notes": ["By Löwdin's projections, As's p orbital along the axis of Vzz holds 1.36 electrons, and the two across it 1.36 each on average. These counts move charge from anions to cations, so they compare only between sites with like neighbours, and to about 0.03 electron. In our tests an imbalance of under 0.2 electron followed the gradient poorly.", "At Y1, Y2, Y3, Sn, Te1 and Te2, a coarser mesh of k-points may change the gradient by up to a quarter, or by 0.04 × 10²¹ V/m² where it is small.", "Where the asymmetry is near 1, Vzz's sign and axis say little."]}, "run_times": {"this_property": ["r²SCAN+rVV10 single point with electric field gradients, 2 runs (12 atoms): 20 s (288 k-points) and 32 s (600 k-points) on 16 vCPUs (AMD EPYC).", "r²SCAN+rVV10 single point (12 atoms, 288 k-points): 27 s on 16 vCPUs (AMD EPYC).", "Together these used 21 vCPU-minutes."]}}